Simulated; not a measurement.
{"formula": "Mo3Co2N", "space_group": "P4_132", "property": "dilute substitutional solute", "of": {"solute": "Cu"}, "method": {"name": "r²SCAN supercell, relaxed in a fixed cell and corrected for its strain", "program": "dft", "known_error": "In pure non-magnetic metals, plain r²SCAN missed 22 measured heats of solution by 0.13 eV on average and up to 0.5, 32 changes of volume by 0.6 Å³ and up to 3.8, with transition metals' the worst, and 18 bindings with a vacancy by 0.07 eV and up to 0.2, and all three heats at saturation were 0.3 to 0.7 eV too high; no compound was checked; no magnet was checked in this functional."}, "notes": ["One atom of Cu took the place of one of Co or Mo or N in a ferromagnetic supercell of 48 atoms that repeats every 9.4 Å, and the atoms were relaxed in the fixed cell. Each of three unlike sites was calculated.", "The remaining notes are on the crystal's structure and ground state.", "r²SCAN can give a metal moments that are too large, or that the real one lacks, and can choose the wrong order.", "r²SCAN puts the magnetic metals Cr, Fe and Co too low in energy beside many of their compounds, so this crystal's energy above the hull may be too high."], "caution": "Some of these results are doubtful; see the notes after them.", "values": {"replaces": "Co", "heat_of_solution_from_its_element_eV": -0.03, "chemical_potential_of_the_replaced_atom_for_that_heat_from_its_element_eV": 0.0, "heat_of_solution_at_saturation_eV": -0.03, "change_of_volume_Å3_per_solute_atom": 0.8}, "structure": {"cell": {"a": 6.636}, "sites": [["Mo", "12d", 0.125, 0.2028, 0.4528], ["Co", "8c", 0.071, 0.071, 0.071], ["N", "4a", 0.375, 0.375, 0.375]], "relaxed_in": "r²SCAN", "starting_structure": "a measured one from the Crystallography Open Database"}, "ground_state": {"method": "r²SCAN", "program": "dft", "energy_above_hull_meV_per_atom": 35, "magnetic_order": "ferromagnetic"}, "notes_on_the_results": {"notes": ["Its heat of solution on Co is −0.03 eV, counted from fcc Cu (space group Fm-3m), so dissolving it gives off heat. By these energies the host lies above a mixture of other phases, and so can't grow in equilibrium. The conditions that those would set stand in for its growth, with a chemical potential, counted from the element at 0 K, of 0.00 eV for Co. The heat would be 1.25 eV on Mo and 4.13 eV on N. None of the compounds of Cu that were calculated would form first in that growth, so the heat at saturation is the same. With little or no cost even then, it may dissolve far beyond the dilute limit, or form a compound that isn't listed. The host lies 35 meV per atom above its competing phases of other formulas, and is taken as level with them for the chemical potentials, which is a convention: setting them by the host and some of those phases could move a heat by many times that much.", "With the Cu on Co, relaxing moves the nearest atoms: 3 Co by 0.04 Å outwards; 9 Mo by 0.01 Å outwards on average. The Cu ends 0.04 Å off the site, and as nearest neighbours has 3 Co at 2.50 Å and 9 Mo at 2.74 to 2.81 Å. By the cell's stress and the host's bulk modulus, each atom of Cu would swell the crystal by 0.8 Å³, or 7% of a mean atom's volume. The Cu has next to no moment. It changes the crystal's net moment by −1.71 μB.", "On Mo the Cu would change the volume by −1.4 Å³, and has 2 N at 2.14 Å. On N it would change the volume by +10.3 Å³, ends 2.02 Å off the site, and has 2 Co at 2.14 Å and 2 Mo at 2.38 Å.", "No site between the atoms was calculated. Each cell was relaxed again after the Cu had been pushed 0.3 Å off its place, so that no symmetry could hold it. That lowered the cell's energy by 1.39 eV for the lone Cu on N, and the results above are for that form. A lower form may still have been missed. Zero-point motion and the entropy of vibrations are left out."]}, "run_times": {"this_property": ["Choice of a supercell: 1 s on 16 vCPUs (Intel Xeon).", "r²SCAN single point, 15 runs (spin-polarised): from 24 s (48 atoms, 3×3×3 k-mesh) to 8.3 min (48 atoms, 6×6×6 k-mesh) on 16 vCPUs (AMD EPYC), summing to 29 min.", "r²SCAN relaxation in a fixed cell, 10 runs (48 atoms, 3×3×3 k-mesh, spin-polarised): from 51 s (6 steps) to 6.1 min (16 steps) on 16 vCPUs, summing to 22 min.", "Together these used 13 vCPU-hours.", "Its runs, timed or not, include those on the perfect crystal, but not any shared ones behind its elements' energies and its competing phases."]}}